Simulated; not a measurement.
{"formula": "Na2BaAl4Si4O16", "space_group": "Iba2", "property": "orbital make-up of the electronic states", "method": {"name": "r²SCAN, with Löwdin's projections of the states", "program": "our DFT code", "known_error": "In our tests on 61 crystals, our DFT code and VASP agreed within 0.05 eV on a centre and 1 point on a share nine times in ten, but another choice of orbitals often changes a share by 10 to 60% of itself, and typically moves a centre by 0.1 eV, or by 0.3 for an early metal's d and 0.7 for a metal's p."}, "notes": ["Our DFT code projects the states on free atoms' orbitals, made orthogonal by Löwdin's method, and our own script averages over energy, so counts and shares are approximate.", "A shell's centre is the mean energy of the middle 80% of its filled states, over all its element's atoms, and its marks are the means around their 10% and 90% points. Its count includes its share of the bonds, so a formally empty shell has one too.", "What a shell has below the lowest energy that is counted, as in the 2s bands of N, O and F, is left out, so its count can be short.", "Energies are from the valence-band top, and states are counted down to −12 eV, or −17 for Ba 5p. A shell may have gaps between its marks, so its centre is a mean and needn't be a level. Weight in a distant band can pull a mark far out, and the centre too.", "The shares of the highest filled and the lowest empty state are means over any states that are degenerate with them. Those within 0.3 eV can differ, since a flatter band nearby can outweigh that state.", "The empty d shell of Ba is projected on for the shares, and not for the counts.", "The d shell of Ba is wide enough to take in part of the neighbours' states, so its weight in the filled states can be too high.", "These states are calculated without spin–orbit coupling, which would split Ba 5p.", "The remaining notes are on the crystal's structure and ground state.", "The gap in r²SCAN is typically 20 to 30% too narrow, by our tests."], "caution": "Some of these results are doubtful; see the notes after them.", "structure": {"cell": {"a": 8.529, "b": 9.984, "c": 16.782}, "sites": [["Na", "8c", 0.0384, 0.1749, 0], ["Ba", "4a", 0, 0, 0.2502], ["Al", "8c", 0.0707, 0.3132, 0.3415], ["Al", "8c", 0.2223, 0.446, 0.0932], ["Si", "8c", 0.0775, 0.3062, 0.6582], ["Si", "8c", 0.2349, 0.4414, 0.9073], ["O", "8c", 0.0037, 0.2907, 0.7464], ["O", "8c", 0.0511, 0.3535, 0.0929], ["O", "8c", 0.0753, 0.3555, 0.9098], ["O", "8c", 0.122, 0.1513, 0.3737], ["O", "8c", 0.1269, 0.1552, 0.6309], ["O", "8c", 0.2137, 0.0116, 0.4968], ["O", "8c", 0.2229, 0.4119, 0.655], ["O", "8c", 0.2241, 0.4294, 0.3484]], "relaxed_in": "r²SCAN", "starting_structure": "a measured one from the Crystallography Open Database"}, "values": {"filled_shells": {"Ba 5p": {"electrons_per_atom": 5.9, "centre_eV": -9.7, "lower_mark_eV": -9.7, "upper_mark_eV": -8.5}, "Al 3p": {"electrons_per_atom": 0.7, "centre_eV": -3.33, "lower_mark_eV": -5.5, "upper_mark_eV": -1.3}, "Si 3p": {"electrons_per_atom": 0.9, "centre_eV": -3.78, "lower_mark_eV": -5.1, "upper_mark_eV": -1.8}, "O 2p": {"electrons_per_atom": 5.2, "centre_eV": -2.17, "lower_mark_eV": -5.2, "upper_mark_eV": -0.3}}, "shares_within_0.3_eV_of_the_valence_band_top_percent": {"O 2p": 97, "Al 3p": 1, "the rest": 1}, "shares_within_0.3_eV_of_the_conduction_band_bottom_percent": {"O 2p": 2, "Al 3p": 2, "Si 3p": 1, "the rest": 95}, "shares_of_the_highest_filled_state_percent": {"O 2p": 98, "the rest": 1}, "shares_of_the_lowest_empty_state_percent": {"Al 3p": 1, "O 2p": 1, "the rest": 98}}, "ground_state": {"method": "r²SCAN", "program": "our DFT code", "energy_above_hull_meV_per_atom": 0, "magnetic_order": "none"}, "notes_on_the_results": {"notes": ["The highest energy at which Ba 5p holds most of the states is −9.67 eV, and the next band begins 2.30 eV above that.", "The rest of the states lies in shells that aren't named, such as most elements' outer s, or in no orbital, as between the atoms. At the conduction-band bottom it is so large that the named shells are a poor description. Most metals' empty p shells aren't projected on, so their neighbours' counts and shares take in part of that weight."]}, "run_times": {"this_property": ["Our DFT code, r²SCAN single point with density of states, 2 runs (54 atoms, 4×4×4 k-mesh, 8×8×8 k-mesh for the density of states): 4.2 to 4.3 min each on 16 vCPUs (AMD EPYC).", "Of these, the runs added for the analysis of the shells (methods run: r²SCAN) used 70 vCPU-minutes.", "Of these, the runs added for the analysis of the band edges (methods run: r²SCAN) used 67 vCPU-minutes.", "A calculation may also rest on runs that weren't added for it."]}}